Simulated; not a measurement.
{"formula": "Y2Ir2O7", "space_group": "Fd-3m", "property": "core-level shift in X-ray photoemission", "of": {"line": "Ir 4f", "reference": "iridium, in space group 225"}, "method": {"name": "r²SCAN without spin–orbit coupling, with a core electron lifted to the Fermi level on one atom in a supercell of 88 atoms, and the valence electrons relaxed (ΔSCF). Our own script subtracts the reference crystal's result", "program": "VASP 6.6.1 (and our DFT code for the ground state's spin–orbit coupling)", "known_error": "Our only tests on magnets were ten lines of Fe, Co, Ni, NiO, Co₃Sn₂S₂, CuBi₂O₄ and VN (to which r²SCAN gives moments), of which divalent Cu's lay 1.5 eV below the measured one, and the others from 0.7 below to 0.4 above, while in ionic oxides without moments most lines were about 1 eV too high."}, "notes": ["A positive shift is a higher binding energy than the reference's. The initial-state part is from the level's depth in the ground state, and the screening part is positive where the hole is screened less well than in the reference. Satellites, vibrations and surfaces are left out.", "The level's depth is from the crystal's own cell, and the screening part from two runs of the supercell with the same settings, with the hole and without. There the hole's atom is a species of its own, and the others may have softer PAW files.", "The reference was calculated at its measured structure.", "The remaining notes are on the crystal's structure and ground state.", "Without a U, r²SCAN can turn an insulating oxide or halide with moments into a metal.", "The magnetic orders were compared without spin–orbit coupling, which is strong on Ir, and can change which is lowest.", "r²SCAN can give a metal moments that are too large, or that the real one lacks, and can choose the wrong order."], "caution": "Some of these results are doubtful; see the notes after them.", "structure": {"origin_choice": 2, "cell": {"a": 10.164}, "sites": [["Y", "16c", 0, 0, 0], ["Ir", "16d", 0.5, 0.5, 0.5], ["O", "8a", 0.125, 0.125, 0.125], ["O", "48f", 0.4128, 0.125, 0.125]], "relaxed_in": "r²SCAN", "starting_structure": "a calculated one from the Materials Project"}, "values": {"binding_energy_from_the_fermi_level_eV": 60.75, "binding_energy_shift_eV": -0.05, "initial_state_part_eV": 0.05, "screening_part_eV": -0.1, "counted_from": "the Fermi level", "reference_counted_from": "the Fermi level"}, "ground_state": {"method": "r²SCAN", "program": "Our DFT code, and our DFT code for spin–orbit coupling, in r²SCAN's locally collinear form", "energy_above_hull_meV_per_atom": 0, "magnetic_order": "ferromagnetic"}, "notes_on_the_results": {"notes": ["The spins were started in the crystal's ferromagnetic order. The reference, iridium, is calculated with no moments allowed, so any shift includes what the moments themselves do. The calculated moment on Ir, if it is real, would split the line into a multiplet. That is left out, since the level is averaged over both spins, so a spectrum's tallest peak may lie elsewhere. The hole changes its atom's valence moment from 0.5 to 0.0 μB. A real line then has satellites, and this is the energy of its best screened part.", "A magnetic oxide or halide that has no gap here may be a false metal, whose orbitals can rearrange throughout the supercell once the hole lowers the symmetry, and so make the hole too cheap. A cell of 22 atoms gives the same cost within 0.1 eV, which shows no sign of such a rearrangement. It doesn't tell whether the real crystal has a gap.", "The remaining notes are on the crystal's structure and ground state.", "The Ir ions lie on a symmetry axis and, by a rough count from the net moment, may have their d level partly filled, and no run started from a Jahn–Teller distortion that alternates from ion to ion. So r²SCAN could have missed a gap that needs such a distortion, or an order of the orbitals or charges.", "Spin–orbit coupling takes the ground state's largest spin moment from 0.50 to 0.33 μB.", "The run with the coupling was started afresh, and also from larger moments. The starts ended within 0.1 meV per atom of each other, and the first is given.", "With spin–orbit coupling, Ir's spin density can point many ways within each atom, and r²SCAN has no unique form for that. The run with it takes the locally collinear form, which follows the spin's direction at each point. The gap and Ir's spin can depend strongly on that choice, and on the code. The projected form, which is our DFT code's default and takes only the spin along one axis, tends to give narrower gaps, and the multicollinear form wider ones. None is known to be the most accurate."]}, "run_times": {"this_property": ["VASP, r²SCAN ground state with its core levels, 2 runs: 13 s (1 atom, 24×24×24 k-mesh) and 5.2 min (22 atoms, 7×7×7 k-mesh, spin-polarised) on 16 vCPUs (AMD EPYC).", "VASP, r²SCAN ΔSCF core-level binding energy from a ground state and a core-hole run, 3 runs: from 4.0 min (27 atoms, 4×4×4 k-mesh) to 30 min (88 atoms, 3×3×3 k-mesh, spin-polarised) on 16 vCPUs, summing to 40 min.", "Together these used 12 vCPU-hours.", "Its runs, timed or not, include those on its reference."]}}